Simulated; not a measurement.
{"formula": "CdCr2Se4", "space_group": "Fd-3m", "property": "sound speeds, the Debye temperature, and rough estimates of the thermal conductivity", "method": {"name": "Christoffel's equation for sound, starting from the crystal as relaxed in r²SCAN+rVV10", "program": "dft", "run_in": "r²SCAN+rVV10", "by_quantity": ["Debye temperature, longitudinal speed of sound, transverse speed of sound: r²SCAN+rVV10, from the elastic constants"], "in_general": "The elastic constants, from strained cells in the ground state's own method, give the speeds and the Debye temperature. Cahill's model gives the conductivity of a glass, and Slack's formula a rough one for the crystal, with no scattering calculated and the anharmonicity guessed from Poisson's ratio. In our test on 51 measured crystals, with r²SCAN's elastic constants, Slack's was typically off by a factor of 2.6, either way. The ground state's own program gives the stresses. Our own scripts fit the elastic constants to them, and apply the published formulas."}, "structure": {"origin_choice": 2, "cell": {"a": 10.761}, "sites": [["Cd", "8a", 0.125, 0.125, 0.125], ["Cr", "16d", 0.5, 0.5, 0.5], ["Se", "32e", 0.2644, 0.2644, 0.2644]], "relaxed_in": "r²SCAN+rVV10", "starting_structure": "a measured one from the Crystallography Open Database"}, "values": {"longitudinal_sound_speed_of_a_polycrystal_in_km/s": 4.46, "shear_sound_speed_of_a_polycrystal_in_km/s": 2.19, "Debye_mean_of_the_sound_speeds_in_km/s": 2.44, "highest_sound_speed_in_any_direction_in_km/s": 4.72, "lowest_sound_speed_in_any_direction_in_km/s": 1.74, "acoustic_impedance_of_a_polycrystal_in_MRayl": 25.3, "Debye_temperature_from_the_elastic_constants_in_K": 259, "least_lattice_thermal_conductivity_at_300_K_by_Cahill's_model_in_W/(m_K)": 0.59, "lattice_thermal_conductivity_at_300_K_by_Slack's_formula_in_W/(m_K)": 1.5}, "notes_on_the_results": {"notes": ["Sound, from the elastic constants by the DFT code's r²SCAN+rVV10: in a polycrystal 4.46 km/s lengthwise and 2.19 in shear, from a bulk modulus of 76.5 GPa, a shear modulus of 27.3 GPa and a density of 5.68 g/cm³. Its acoustic impedance is 25.3 MRayl.", "The three waves' speeds in km/s are 4.18, 2.57 and 2.57 along a. Over all directions they range from 1.74 to 4.72.", "Debye temperature: 259 K, from a mean speed of 2.44 km/s, which is over the single crystal's directions and weights the slowest waves most.", "Cahill's model gives 0.59 W/(m K) at 300 K for the conductivity that its lattice would have as a glass, which is roughly the least that it could have.", "Slack's formula gives 1.5 W/(m K) at 300 K, for 14 atoms in the primitive cell and a Grüneisen parameter of 2.05, which is only guessed from Poisson's ratio, 0.34. No scattering of phonons was calculated."]}, "run_times": {"this_calculation": ["r²SCAN+rVV10 relaxation in a fixed cell for the elastic constants, 3 runs (14 atoms, 6×6×6 k-mesh, spin-polarised): from 69 s (1 step) to 6.2 min (4 steps) on 16 vCPUs (Intel Xeon), summing to 13 min."]}}